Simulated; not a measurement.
{"formula": "KHoS2", "space_group": "R-3m", "property": "orbital make-up of the electronic states", "method": {"name": "r²SCAN+rVV10, with Löwdin's projections of the states", "program": "our DFT code", "known_error": "In our tests on 61 crystals, our DFT code and VASP agreed within 0.05 eV on a centre and 1 point on a share nine times in ten, but another choice of orbitals often changes a share by 10 to 60% of itself, and typically moves a centre by 0.1 eV, or by 0.3 for an early metal's d and 0.7 for a metal's p."}, "notes": ["Our DFT code projects the states on free atoms' orbitals, made orthogonal by Löwdin's method, and our own script averages over energy, so counts and shares are approximate.", "A shell's centre is the mean energy of the middle 80% of its filled states, over all its element's atoms, and its marks are the means around their 10% and 90% points. Its count includes its share of the bonds, so a formally empty shell has one too.", "Energies are from the valence-band top, and states are counted down to −17 eV. A shell may have gaps between its marks, so its centre is a mean and needn't be a level. Weight in a distant band can pull a mark far out, and the centre too.", "The shares of the highest filled and the lowest empty state are means over any states that are degenerate with them. Those within 0.3 eV can differ, since a flatter band nearby can outweigh that state.", "The rest of the states lies in shells that aren't named, such as most elements' outer s, or in no orbital, as between the atoms. Most metals' empty p shells aren't projected on, so their neighbours' counts and shares take in part of that weight.", "The d shell of Ho is wide enough to take in part of the neighbours' states, so its weight in the filled states can be too high.", "The remaining notes are on the crystal's structure and ground state.", "Ho is calculated as trivalent, with its 4f electrons held in the core, so their moment and levels are left out. Its PAW file is pslibrary's, regenerated with an added f projector that was set by agreement with VASP.", "The gap in r²SCAN+rVV10 is usually too narrow, but the 4f levels that are left out, above all Pr's and Tb's, can really lie inside a wide gap, and make the real one narrower still."], "caution": "The crystal's structure or ground state is in some doubt; see the notes after the results.", "values": {"filled_shells": {"K 3p": {"electrons_per_atom": 6.0, "centre_eV": -12.77, "lower_mark_eV": -13.0, "upper_mark_eV": -12.4}, "Ho 5d": {"electrons_per_atom": 1.8, "centre_eV": null, "lower_mark_eV": null, "upper_mark_eV": -1.2}, "S 3p": {"electrons_per_atom": 4.9, "centre_eV": -1.51, "lower_mark_eV": -2.6, "upper_mark_eV": -0.5}}, "shares_within_0.3_eV_of_the_valence_band_top_percent": {"S 3p": 96, "Ho 5d": 2, "the rest": 2}, "shares_within_0.3_eV_of_the_conduction_band_bottom_percent": {"Ho 5d": 73, "S 3p": 8, "the rest": 19}, "shares_of_the_highest_filled_state_percent": {"S 3p": 99, "the rest": 1}, "shares_of_the_lowest_empty_state_percent": {"Ho 5d": 74, "S 3p": 7, "the rest": 19}}, "structure": {"cell": {"a": 3.996, "c": 21.785}, "sites": [["K", "3a", 0, 0, 0], ["Ho", "3b", 0, 0, 0.5], ["S", "6c", 0, 0, 0.2344]], "relaxed_in": "r²SCAN+rVV10", "starting_structure": "a measured one from the Crystallography Open Database"}, "ground_state": {"method": "r²SCAN+rVV10", "program": "our DFT code", "energy_above_hull_meV_per_atom": 0, "magnetic_order_without_4f_moments": "none"}, "notes_on_the_results": {"notes": ["Part of Ho 5d lies far down, among the s bands, which pull its lower mark down to −11.1 eV, and can pull its centre too, which comes out at −2.99 eV, so neither is given as a value.", "The highest energy at which K 3p holds most of the states is −12.61 eV, and the next band begins 0.60 eV above that.", "The remaining notes are on the crystal's structure and ground state.", "Learned potentials relaxed some other structures of this formula and put them higher, and DFT didn't calculate them, so one may still be lower."]}, "run_times": {"this_property": ["Our DFT code, r²SCAN+rVV10 single point with density of states (4 atoms, 8×8×8 k-mesh, 16×16×16 k-mesh for the density of states): 10 s on 16 vCPUs (AMD EPYC)."]}}